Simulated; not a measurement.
{"formula": "Sc3Rh5", "space_group": "Cmmm", "property": "orbital make-up of the electronic states", "method": {"name": "r²SCAN, with Löwdin's projections of the states", "program": "our DFT code", "known_error": "In our tests on 61 crystals, our DFT code and VASP agreed within 0.05 eV on a centre and 1 point on a share nine times in ten, but another choice of orbitals often changes a share by 10 to 60% of itself, and typically moves a centre by 0.1 eV, or by 0.3 for an early metal's d and 0.7 for a metal's p."}, "notes": ["Our DFT code projects the states on free atoms' orbitals, made orthogonal by Löwdin's method, and our own script averages over energy, so counts and shares are approximate.", "A shell's centre is the mean energy of the middle 80% of its filled states, over all its element's atoms, and its marks are the means around their 10% and 90% points. Its count includes its share of the bonds, so a formally empty shell has one too.", "Energies are from the Fermi level, and states are counted down to −12 eV, or −17 for Sc 3d. A shell may have gaps between its marks, so its centre is a mean and needn't be a level. Weight in a distant band can pull a mark far out, and the centre too.", "Densities of states are of both spins, and are converged to about 5%, except beside narrow peaks and in dips. Those at the Fermi level are averaged over about 0.1 eV, so beside a steep edge they take in its tail.", "The rest of the states lies in shells that aren't named, such as most elements' outer s, or in no orbital, as between the atoms. Most metals' empty p shells aren't projected on, so their neighbours' counts and shares take in part of that weight.", "The d shell of Sc is wide enough to take in part of the neighbours' states, so its weight in the filled states and at the Fermi level can be too high."], "values": {"filled_shells": {"Sc 3d": {"electrons_per_atom": 1.8, "centre_eV": -2.44, "lower_mark_eV": -4.1, "upper_mark_eV": -0.6}, "Rh 4d": {"electrons_per_atom": 8.4, "centre_eV": -2.4, "lower_mark_eV": -4.0, "upper_mark_eV": -0.8}}, "states_at_the_fermi_level_per_eV_per_atom": 0.75, "mean_states_per_eV_per_atom_in_ranges_from_the_fermi_level": {"−1.5 to 0 eV": 1.15, "−0.3 to 0 eV": 0.74, "0 to 0.3 eV": 0.68, "0 to 1.5 eV": 0.43}, "shares_at_the_fermi_level_percent": {"Rh 4d": 65, "Sc 3d": 16, "the rest": 18}, "states_at_the_fermi_level_per_eV_per_atom_of_its_element": {"Sc 3d": 0.32, "Rh 4d": 0.78}}, "structure": {"cell": {"a": 7.058, "b": 8.406, "c": 4.22}, "sites": [["Sc", "2a", 0, 0, 0], ["Sc", "4j", 0, 0.286, 0.5], ["Rh", "2b", 0.5, 0, 0], ["Rh", "4e", 0.25, 0.25, 0], ["Rh", "4h", 0.2211, 0, 0.5]], "relaxed_in": "r²SCAN", "starting_structure": "a calculated one from the Alexandria database"}, "ground_state": {"method": "r²SCAN", "program": "our DFT code", "energy_above_hull_meV_per_atom": 43, "magnetic_order": "none"}, "notes_on_the_results": {"notes": ["Within 1.5 eV of the Fermi level the density of states, per eV and atom and averaged over about 0.1 eV, is highest (1.61) at −1.25 eV. Within 1.5 eV of the Fermi level it is lowest (0.22) at +0.75 eV."]}, "run_times": {"this_property": ["Our DFT code, r²SCAN single point with density of states (8 atoms, 441 k-points, 2,304-point k-mesh for the density of states): 20 s on 16 vCPUs (AMD EPYC)."]}}